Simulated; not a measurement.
{"formula": "C8H12FeN2O4S", "space_group": "Pmc2_1", "property": "orbital make-up of the electronic states", "method": {"name": "r²SCAN+rVV10, with Löwdin's projections of the states", "program": "our DFT code", "known_error": "In our tests on 61 crystals, our DFT code and VASP agreed within 0.05 eV on a centre and 1 point on a share nine times in ten, but another choice of orbitals often changes a share by 10 to 60% of itself, and typically moves a centre by 0.1 eV, or by 0.3 for an early metal's d and 0.7 for a metal's p."}, "notes": ["Our DFT code projects the states on free atoms' orbitals, made orthogonal by Löwdin's method, and our own script averages over energy, so counts and shares are approximate.", "A shell's centre is the mean energy of the middle 80% of its filled states, over all its element's atoms, and its marks are the means around their 10% and 90% points. Its count includes its share of the bonds, so a formally empty shell has one too.", "Energies are from the valence-band top, and states are counted down to −12 eV. A shell may have gaps between its marks, so its centre is a mean and needn't be a level. Weight in a distant band can pull a mark far out, and the centre too.", "The shares of the highest filled and the lowest empty state are means over any states that are degenerate with them. Those within 0.3 eV can differ, since a flatter band nearby can outweigh that state.", "The rest of the states lies in shells that aren't named, such as most elements' outer s, or in no orbital, as between the atoms. Most metals' empty p shells aren't projected on, so their neighbours' counts and shares take in part of that weight.", "The remaining notes are on the crystal's structure and ground state.", "Without a U, the gap in r²SCAN+rVV10 of a compound with moments on an open d shell can be several times too narrow.", "r²SCAN+rVV10 can choose the wrong magnetic order, or give one to a crystal that really has none."], "caution": "Some of these results are doubtful; see the notes after them.", "structure": {"cell": {"a": 10.848, "b": 4.837, "c": 9.603}, "sites": [["N", "4c", 0.3438, 0.0664, 0], ["H", "2a", 0, 0.1346, 0.3644], ["H", "2a", 0, 0.6078, 0.2161], ["H", "4c", 0.1977, 0.4216, 0.1311], ["H", "4c", 0.2158, 0.2166, 0.422], ["H", "4c", 0.2382, 0.0793, 0.8206], ["H", "4c", 0.3376, -0.025, 0.6037], ["H", "4c", 0.364, 0.2717, -0.0058], ["Fe", "2b", 0.5, 0.1516, 0.4154], ["C", "2a", 0, 0.0313, 0.9408], ["C", "2a", 0, 0.4457, 0.1379], ["C", "4c", 0.1122, 0.1329, 0.989], ["C", "4c", 0.1118, 0.3421, 0.089], ["C", "4c", 0.2276, 0.0076, 0.9281], ["O", "2b", 0.5, 0.1064, 0.7474], ["O", "2b", 0.5, 0.4506, 0.5696], ["O", "4c", 0.3897, 0.4596, 0.286], ["S", "2b", 0.5, 0.4102, 0.7236]], "relaxed_in": "r²SCAN+rVV10", "starting_structure": "a measured one from the Crystallography Open Database"}, "values": {"filled_shells": {"N 2p": {"electrons_per_atom": 3.9, "centre_eV": -7.13, "lower_mark_eV": -10.0, "upper_mark_eV": -3.5}, "H 1s": {"electrons_per_atom": 0.6, "centre_eV": -7.35, "lower_mark_eV": -10.1, "upper_mark_eV": -4.7}, "Fe 3d": {"electrons_per_atom": 6.2, "centre_eV": -2.98, "lower_mark_eV": -5.8, "upper_mark_eV": -0.2}, "C 2p": {"electrons_per_atom": 2.7, "centre_eV": -6.37, "lower_mark_eV": -9.8, "upper_mark_eV": -2.8}, "O 2p": {"electrons_per_atom": 4.7, "centre_eV": -5.92, "lower_mark_eV": -9.5, "upper_mark_eV": -3.6}, "S 3p": {"electrons_per_atom": 1.2, "centre_eV": -9.29, "lower_mark_eV": -10.1, "upper_mark_eV": -6.8}}, "shares_within_0.3_eV_of_the_valence_band_top_percent": {"Fe 3d": 95, "O 2p": 1, "N 2p": 1, "C 2p": 1, "the rest": 2}, "shares_within_0.3_eV_of_the_conduction_band_bottom_percent": {"Fe 3d": 94, "O 2p": 3, "H 1s": 1, "C 2p": 1, "the rest": 2}, "shares_of_the_highest_filled_state_percent": {"Fe 3d": 95, "O 2p": 1, "N 2p": 1, "C 2p": 1, "the rest": 2}, "shares_of_the_lowest_empty_state_percent": {"Fe 3d": 94, "O 2p": 2, "the rest": 3}}, "ground_state": {"method": "r²SCAN+rVV10", "program": "our DFT code", "energy_above_hull_meV_per_atom": 163, "magnetic_order": "antiferromagnetic"}, "notes_on_the_results": {"notes": ["What a shell has below the lowest energy that is counted, as in the 2s bands of N, O and F, is left out, so its count can be short. That limit may run through a band here, so the marks and centres of N 2p, H 1s and S 3p may depend on it."]}, "run_times": {"this_property": ["Our DFT code, r²SCAN+rVV10 single point with density of states (112 atoms, 3×3×3 k-mesh, 294-point k-mesh for the density of states, spin-polarised): 11 min on 16 vCPUs (AMD EPYC)."]}}